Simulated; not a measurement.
{"formula": "Mn(CO3)2", "space_group": "P2_1/c", "property": "a calculation that gave no result", "of": {"calculation": "magnetocrystalline anisotropy", "settings": {"functional": "r2SCAN", "self-consistent": false}}, "method": {"name": "magnetocrystalline anisotropy, for the crystal as relaxed in r²SCAN+U (U = 1.7 eV on Mn)", "program": "dft"}, "notes": ["The remaining notes are on the crystal's structure and ground state.", "In our tests on oxides, the gap in r²SCAN with a U missed measured ones by 0.5 eV on average, and was about as often too wide as too narrow.", "r²SCAN+U can choose the wrong magnetic order, or give one to a crystal that really has none."], "structure": {"cell": {"a": 4.507, "b": 5.295, "c": 8.779, "beta": 120.33}, "sites": [["Mn", "2a", 0, 0, 0], ["C", "4e", 0.3509, 0.2444, 0.3473], ["O", "4e", 0.0764, 0.2696, 0.3541], ["O", "4e", 0.354, 0.7096, 0.5161], ["O", "4e", 0.3409, 0.1628, 0.208]], "relaxed_in": "r²SCAN+U (U = 1.7 eV on Mn)", "starting_structure": "a calculated one from the Open Quantum Materials Database"}, "ground_state": {"method": "r²SCAN+U", "program": "dft", "energy_above_hull_meV_per_atom": 50, "magnetic_order": "ferromagnetic"}, "notes_on_the_results": {"notes": ["The anisotropy is not settled, since second variation comes out unstable, and self-consistent runs alone aren't made for an order of so low a symmetry. The finest k-mesh has 60 points, with a smearing of 0.05 eV. An unstable response may be the method's fault, or the calculated collinear order may be no minimum."]}, "run_times": {"this_calculation": ["r²SCAN single point with force-theorem magnetic anisotropy, stopped by an error, 3 runs (18 atoms, 60 k-points, spin-polarised): 23 to 42 s each on 16 vCPUs (AMD EPYC), summing to 89 s.", "r²SCAN single point (18 atoms, 60 k-points, spin-polarised): 29 s on 4 vCPUs (AMD EPYC).", "pymatgen, Ewald sums of magnetic dipoles: 1 s on 4 vCPUs (AMD EPYC).", "Together these used 26 vCPU-minutes."]}}